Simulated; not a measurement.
{"material": "Bi(0001) on Ta₂Si(101) (CuAl₂ structure)", "family": "metal films on silicides and a germanide", "design": {"metal": "Bi(0001)", "substrate": "Ta2Si(101)"}, "interface": "Bi(0001) on Ta₂Si(101) (CuAl₂ structure)", "metal_structure": "α-arsenic", "model": "A clean film on a clean face, at 0 K. It is strained to a common cell with at least six of its atoms to a layer, and never to a smaller one or a multiple of that, even where the two lattices match, so it usually meets the face at many different sites. The work of adhesion is the work to part them, or twice the metal's surface energy if that is less. The contact angle follows from it by the Young–Dupré equation.", "method": "r²SCAN+rVV10 with PAW at 450 eV, in the DFT code. The learned potential PET-MAD searched for the face's reconstruction and the film's placing, and DFT relaxed the lowest that it found, with the ceramic's lower half held and the film's outer layers rigid. There is no dipole correction. Each material's crystal and surface energy, and an insulator's band edges, were calculated once beforehand, and aren't among this design's timed runs.", "check_against_measurements": {"summary": "No measurement of wetting was found for these crystals, so the values are unchecked. On insulating oxides and halides, the same method's changes were 0.73 J/m² off, against 0.84 for predicting none.", "properties": {}}, "warnings": ["There is no spin–orbit coupling, which weakens the bonds of metallic bismuth, and lowers the conduction edge of a compound of lead or bismuth."], "work_of_adhesion_J_per_m2": 0.62, "work_to_part_J_per_m2": 1.26, "work_to_part_before_sides_relax_J_per_m2": 1.42, "work_to_part_by_PET_MAD_J_per_m2": 1.0, "given_back_as_sides_relax_J_per_m2": {"film": 0.12, "ceramic": 0.05}, "contact_angle_degrees": 0, "metal_surface_energy_J_per_m2": 0.31, "ceramic_surface_energy_mean_of_both_faces_J_per_m2": 3.06, "first_layer_above_highest_ceramic_atom_angstrom": 2.44, "first_layer_to_nearest_ceramic_atom": {"Bi–Ta": {"least_angstrom": 2.89, "mean_angstrom": 2.91, "film_atoms": 7, "film_atoms_near_the_least": 7, "near_means_within_angstrom": 0.35}, "Bi–Si": {"least_angstrom": 3.29, "mean_angstrom": 3.48, "film_atoms": 7, "film_atoms_near_the_least": 6, "near_means_within_angstrom": 0.35}}, "in_the_top_angstrom_of_a_cell_of_the_bare_face": "1 Si and 2 Ta", "area_angstrom2": 122.4, "film_principal_strains": [0.0159, -0.0278], "angle_as_laid_between_film_shortest_in_plane_bond_and_face_shortest_repeat_degrees": 8.8, "k_mesh": [3, 2, 1], "crystals": ["Ta₂Si is indexed in I4/mcm, with a = 6.153 Å, c = 5.041 Å, as DFT relaxed it. It started from the Materials Project's entry mp-2783, which PET-MAD relaxed first.", "Bi is indexed in R-3m, with a = 4.521 Å, c = 12.034 Å, as DFT relaxed it. It started from the Crystallography Open Database's entry 9009658, which PET-MAD relaxed first."], "structure_relaxed_by_PET_MAD": {"cell_angstrom": [[-6.291, 4.867, 0.0], [-6.266, -14.601, 0.0], [0.0, 0.0, 33.464]], "elements": ["Ta", "Ta", "Ta", "Ta", "Ta", "Si", "Si", "Si", "Si", "Si", "Ta", "Ta", "Ta", "Ta", "Ta", "Ta", "Ta", "Ta", "Ta", "Ta", "Si", "Si", "Si", "Si", "Si", "Ta", "Ta", "Ta", "Ta", "Ta", "Ta", "Ta", "Ta", "Ta", "Ta", "Si", "Si", "Si", "Si", "Si", "Ta", "Ta", "Ta", "Ta", "Ta", "Ta", "Ta", "Ta", "Ta", "Ta", "Si", "Si", "Si", "Si", "Si", "Ta", "Ta", "Ta", "Ta", "Ta", "Ta", "Ta", "Ta", "Ta", "Ta", "Si", "Si", "Si", "Si", "Si", "Ta", "Ta", "Ta", "Ta", "Ta", "Ta", "Ta", "Ta", "Ta", "Ta", "Si", "Si", "Si", "Si", "Si", "Ta", "Ta", "Ta", "Ta", "Ta", "Bi", "Bi", "Bi", "Bi", "Bi", "Bi", "Bi", "Bi", "Bi", "Bi", "Bi", "Bi", "Bi", "Bi", "Bi", "Bi", "Bi", "Bi", "Bi", "Bi", "Bi", "Bi", "Bi", "Bi", "Bi", "Bi", "Bi", "Bi", "Bi", "Bi", "Bi", "Bi", "Bi", "Bi", "Bi", "Bi", "Bi", "Bi", "Bi", "Bi", "Bi", "Bi"], "positions_angstrom": [[-8.275, -6.549, 5.583], [-3.247, -6.549, 5.583], [-4.51, -1.682, 5.583], [-5.773, 3.185, 5.583], [-7.012, -11.416, 5.583], [-5.708, -7.277, 5.5], [-6.971, -2.41, 5.5], [-1.943, -2.41, 5.5], [-3.206, 2.457, 5.5], [-10.736, -7.277, 5.5], [-4.379, -9.523, 6.112], [-5.642, -4.656, 6.112], [-6.906, 0.211, 6.112], [-1.877, 0.211, 6.112], [-9.407, -9.523, 6.112], [-6.971, -8.894, 7.254], [-8.235, -4.028, 7.254], [-3.206, -4.028, 7.254], [-4.47, 0.839, 7.254], [-12.0, -8.894, 7.254], [-6.892, -6.29, 7.668], [-8.155, -1.423, 7.668], [-3.127, -1.423, 7.668], [-10.657, -11.157, 7.668], [-5.629, -11.157, 7.668], [-4.404, -6.98, 7.96], [-5.668, -2.113, 7.96], [-6.931, 2.754, 7.96], [-8.169, -11.847, 7.96], [-9.432, -6.98, 7.96], [-4.413, -9.494, 9.278], [-5.676, -4.627, 9.278], [-6.939, 0.24, 9.278], [-1.911, 0.24, 9.278], [-9.441, -9.494, 9.278], [-8.195, -5.329, 9.57], [-3.167, -5.329, 9.57], [-4.43, -0.462, 9.57], [-11.96, -10.196, 9.57], [-6.932, -10.196, 9.57], [-6.902, -7.6, 9.935], [-8.165, -2.733, 9.935], [-3.137, -2.733, 9.935], [-4.4, 2.134, 9.935], [-5.639, -12.467, 9.935], [-4.462, -6.983, 11.176], [-5.726, -2.117, 11.177], [-6.989, 2.748, 11.185], [-8.225, -11.851, 11.183], [-9.491, -6.984, 11.18], [-9.433, -4.38, 11.558], [-4.405, -4.379, 11.557], [-5.668, 0.488, 11.566], [-6.903, -14.11, 11.564], [-8.168, -9.245, 11.558], [-6.918, -5.092, 11.892], [-8.183, -0.22, 11.897], [-3.156, -0.22, 11.896], [-10.686, -9.958, 11.897], [-5.658, -9.966, 11.899], [-6.903, -7.581, 13.154], [-8.172, -2.713, 13.145], [-3.14, -2.713, 13.141], [-4.407, 2.151, 13.164], [-5.65, -12.454, 13.19], [-4.419, -8.272, 13.47], [-5.687, -3.41, 13.469], [-6.947, 1.451, 13.491], [-1.916, 1.46, 13.479], [-9.442, -8.276, 13.475], [-4.332, -5.664, 13.869], [-5.603, -0.815, 13.879], [-0.569, -0.812, 13.871], [-8.08, -10.537, 13.863], [-9.366, -5.67, 13.863], [-6.937, -5.069, 15.042], [-8.177, -0.189, 15.096], [-3.16, -0.163, 15.075], [-10.681, -9.914, 15.077], [-5.66, -9.904, 15.089], [-5.554, -7.293, 15.552], [-6.848, -2.454, 15.562], [-1.831, -2.424, 15.534], [-9.311, -12.15, 15.53], [-10.583, -7.316, 15.541], [-9.3, -3.184, 15.607], [-4.28, -3.195, 15.595], [-5.531, 1.714, 15.616], [-6.784, -13.018, 15.638], [-8.019, -8.004, 15.614], [-9.717, -2.74, 18.446], [-11.343, 1.309, 18.388], [-12.347, -6.031, 17.949], [-14.22, -2.074, 18.32], [-14.988, -9.782, 17.981], [-16.88, -5.418, 18.022], [-13.085, -14.309, 17.926], [-12.168, -3.617, 20.038], [-13.867, 0.496, 19.948], [-14.756, -7.099, 19.542], [-10.493, -7.7, 19.818], [-17.312, -10.671, 19.913], [-12.953, -11.595, 19.457], [-9.171, -0.155, 19.969], [-11.814, -1.083, 22.34], [-7.324, -1.778, 22.34], [-14.503, -4.559, 22.34], [-10.013, -5.255, 22.34], [-17.192, -8.036, 22.34], [-12.702, -8.731, 22.34], [-15.391, -12.207, 22.34], [-9.717, -2.705, 23.952], [-11.518, 1.466, 23.952], [-12.406, -6.182, 23.952], [-14.207, -2.01, 23.952], [-15.095, -9.658, 23.952], [-16.896, -5.486, 23.952], [-13.294, -13.83, 23.952], [-12.11, -3.632, 26.351], [-13.911, 0.539, 26.351], [-14.799, -7.109, 26.351], [-10.309, -7.804, 26.351], [-17.488, -10.585, 26.351], [-12.998, -11.28, 26.351], [-9.421, -0.156, 26.351], [-11.814, -1.083, 27.964], [-7.324, -1.778, 27.964], [-14.503, -4.559, 27.964], [-10.013, -5.255, 27.964], [-17.192, -8.036, 27.964], [-12.702, -8.731, 27.964], [-15.391, -12.207, 27.964]]}, "structure_relaxed_by_DFT": {"cell_angstrom": [[-6.291, 4.867, 0.0], [-6.266, -14.601, 0.0], [0.0, 0.0, 33.464]], "elements": ["Ta", "Ta", "Ta", "Ta", "Ta", "Si", "Si", "Si", "Si", "Si", "Ta", "Ta", "Ta", "Ta", "Ta", "Ta", "Ta", "Ta", "Ta", "Ta", "Si", "Si", "Si", "Si", "Si", "Ta", "Ta", "Ta", "Ta", "Ta", "Ta", "Ta", "Ta", "Ta", "Ta", "Si", "Si", "Si", "Si", "Si", "Ta", "Ta", "Ta", "Ta", "Ta", "Ta", "Ta", "Ta", "Ta", "Ta", "Si", "Si", "Si", "Si", "Si", "Ta", "Ta", "Ta", "Ta", "Ta", "Ta", "Ta", "Ta", "Ta", "Ta", "Si", "Si", "Si", "Si", "Si", "Ta", "Ta", "Ta", "Ta", "Ta", "Ta", "Ta", "Ta", "Ta", "Ta", "Si", "Si", "Si", "Si", "Si", "Ta", "Ta", "Ta", "Ta", "Ta", "Bi", "Bi", "Bi", "Bi", "Bi", "Bi", "Bi", "Bi", "Bi", "Bi", "Bi", "Bi", "Bi", "Bi", "Bi", "Bi", "Bi", "Bi", "Bi", "Bi", "Bi", "Bi", "Bi", "Bi", "Bi", "Bi", "Bi", "Bi", "Bi", "Bi", "Bi", "Bi", "Bi", "Bi", "Bi", "Bi", "Bi", "Bi", "Bi", "Bi", "Bi", "Bi"], "positions_angstrom": [[-8.275, -6.549, 5.583], [-3.247, -6.549, 5.583], [-4.51, -1.682, 5.583], [-5.773, 3.185, 5.583], [-7.012, -11.416, 5.583], [-5.708, -7.277, 5.5], [-6.971, -2.41, 5.5], [-1.943, -2.41, 5.5], [-3.206, 2.457, 5.5], [-10.736, -7.277, 5.5], [-4.379, -9.523, 6.112], [-5.642, -4.656, 6.112], [-6.906, 0.211, 6.112], [-1.877, 0.211, 6.112], [-9.407, -9.523, 6.112], [-6.971, -8.894, 7.254], [-8.235, -4.028, 7.254], [-3.206, -4.028, 7.254], [-4.47, 0.839, 7.254], [-12.0, -8.894, 7.254], [-6.892, -6.29, 7.668], [-8.155, -1.423, 7.668], [-3.127, -1.423, 7.668], [-10.657, -11.157, 7.668], [-5.629, -11.157, 7.668], [-4.404, -6.98, 7.96], [-5.668, -2.113, 7.96], [-6.931, 2.754, 7.96], [-8.169, -11.847, 7.96], [-9.432, -6.98, 7.96], [-4.413, -9.494, 9.278], [-5.676, -4.627, 9.278], [-6.939, 0.24, 9.278], [-1.911, 0.24, 9.278], [-9.441, -9.494, 9.278], [-8.195, -5.329, 9.57], [-3.167, -5.329, 9.57], [-4.43, -0.462, 9.57], [-11.96, -10.196, 9.57], [-6.932, -10.196, 9.57], [-6.902, -7.6, 9.935], [-8.165, -2.733, 9.935], [-3.137, -2.733, 9.935], [-4.4, 2.134, 9.935], [-5.639, -12.467, 9.935], [-4.432, -6.978, 11.196], [-5.697, -2.114, 11.198], [-6.961, 2.75, 11.205], [-8.198, -11.844, 11.203], [-9.463, -6.976, 11.198], [-9.44, -4.376, 11.56], [-4.415, -4.382, 11.56], [-5.676, 0.483, 11.573], [-6.916, -14.11, 11.565], [-8.178, -9.244, 11.559], [-6.932, -5.072, 11.869], [-8.194, -0.199, 11.88], [-3.166, -0.195, 11.878], [-10.698, -9.932, 11.869], [-5.665, -9.946, 11.865], [-6.94, -7.596, 13.153], [-8.213, -2.72, 13.16], [-3.18, -2.726, 13.138], [-4.45, 2.145, 13.165], [-5.695, -12.461, 13.189], [-4.454, -8.263, 13.47], [-5.727, -3.405, 13.478], [-6.982, 1.465, 13.508], [-1.955, 1.474, 13.495], [-9.479, -8.264, 13.476], [-4.372, -5.652, 13.866], [-5.648, -0.807, 13.884], [-0.616, -0.795, 13.859], [-8.129, -10.52, 13.855], [-9.402, -5.66, 13.858], [-6.971, -5.054, 15.065], [-8.205, -0.16, 15.109], [-3.209, -0.141, 15.09], [-10.734, -9.881, 15.067], [-5.707, -9.882, 15.068], [-5.6, -7.282, 15.551], [-6.915, -2.446, 15.581], [-1.889, -2.402, 15.543], [-9.367, -12.128, 15.526], [-10.634, -7.294, 15.532], [-9.372, -3.242, 15.605], [-4.344, -3.191, 15.593], [-5.586, 1.741, 15.646], [-6.837, -13.004, 15.655], [-8.071, -8.006, 15.608], [-9.681, -2.682, 18.421], [-11.263, 1.273, 18.384], [-12.418, -5.813, 17.862], [-14.269, -2.028, 18.297], [-14.996, -9.77, 17.913], [-16.972, -5.301, 17.943], [-13.03, -14.463, 17.816], [-12.147, -3.504, 19.979], [-13.823, 0.535, 19.869], [-14.81, -7.023, 19.37], [-10.613, -7.564, 19.704], [-17.284, -10.694, 19.89], [-12.985, -11.671, 19.309], [-9.049, -0.126, 19.922], [-11.813, -1.076, 22.215], [-7.322, -1.772, 22.215], [-14.502, -4.553, 22.215], [-10.011, -5.248, 22.215], [-17.191, -8.029, 22.215], [-12.701, -8.724, 22.215], [-15.39, -12.201, 22.215], [-9.715, -2.699, 23.828], [-11.516, 1.473, 23.828], [-12.405, -6.175, 23.828], [-14.206, -2.003, 23.828], [-15.094, -9.651, 23.828], [-16.895, -5.48, 23.828], [-13.293, -13.823, 23.828], [-12.109, -3.626, 26.226], [-13.91, 0.546, 26.226], [-14.798, -7.102, 26.226], [-10.307, -7.797, 26.226], [-17.487, -10.578, 26.226], [-12.997, -11.274, 26.226], [-9.419, -0.15, 26.226], [-11.813, -1.076, 27.839], [-7.322, -1.772, 27.839], [-14.502, -4.553, 27.839], [-10.011, -5.248, 27.839], [-17.191, -8.029, 27.839], [-12.701, -8.724, 27.839], [-15.39, -12.201, 27.839]]}, "work_of_adhesion_is_capped": "The calculated work to part is larger than the metal's own work of cohesion, so the work of adhesion is the latter. The work to part is the interface's, and a margin of under about 0.1 J/m² doesn't settle which would break first.", "run_times": ["search of a film's placings with PET-MAD (132 atoms): 135 s on 16 vCPUs (AMD EPYC).", "r²SCAN+rVV10 relaxation of a slab, 5 runs (42 to 132 atoms): 30 to 413 s each on 16 vCPUs (AMD EPYC, Intel Xeon)."]}